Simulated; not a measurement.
{"capacitor": "A film of polar (Pca2₁) Hf₀.₅Zr₀.₅O₂ (001), 8 cation planes thick, at the polar bulk's lattice, between W(110) electrodes, with 1/2 N added for each outermost cation at the top face", "model": "It's a periodic stack at 0 K, which starts as one domain with abrupt, coherent interfaces, though the search may move their outermost anions. One slab of the electrode joins the film's top to the next image's bottom, which shorts the capacitor. The cell's area is 79.2 Å², each plane has 6 of the film's cations, and the electrodes are strained onto it. The alloy is one ordered arrangement, with the same composition in every layer, so its gap can differ from a random alloy's. Unless a change is named, the film starts stoichiometric, with each face ending in half of a plane of O, one for each outermost cation. Polarisation is counted from the cubic fluorite's, with every O kept between its two planes of cations.", "method": "Plane-wave PAW DFT in VASP 6.6.1 at 520 eV, with 2 irreducible k-points, Gaussian smearing of 0.15 eV and no spin. For each face the learned potential PET-MAD proposed structures, from a basin-hopping search of the registry and the outermost atoms' places, at one orientation of the electrode. Where it found several low ones, they were ranked by three DFT steps each, in a film of 6 cation planes whose middle was held as in the bulk. The whole stack's atoms and its third cell vector were then relaxed in r²SCAN+rVV10, with PET-MAD proposing the steps. Every other method is a single point on that structure. A barrier is the distance from the Fermi level to the film's band edge, extrapolated to its outermost cations along the straight line of the electrostatic potential at its middle's atoms, whose slope is the field. In a polar (001) fluorite that line is fitted with a tail from each face, which falls to 31% a plane, so its field is the one that the middle would have without the faces' distortions. r²SCAN+rVV10's edges are those of a crystal that repeats the film's middle, on a Γ-centred mesh and without spin–orbit coupling. Each other method's edges are those, moved by its difference from r²SCAN+rVV10 in the bulk. r²SCAN+rVV10, PBEsol, LDA and RPBE, whose gaps are too small, are each self-consistent in the whole stack, as is TASK, whose gap is wider. The values with HSE06's edges keep r²SCAN+rVV10's potential and Fermi level in the stack. The polarisation is the Berry phase of the crystal that repeats the middle, and the displacement field adds the electrons' response to the film's field, by PBEsol's optical permittivity. A layer's offset is null where it lacks a fifth or more of the bulk's anions. A contact is a pair within 1.2 times the sum of its covalent radii, and isn't a bond where anions lie between two metals.", "known_errors": "These ideal interfaces miss our marks against measured ones, which are rough, oxidised and full of defects. Our 52 barriers with HSE06's edges are a mean of 0.6 eV (28%) off, counting three that we couldn't calculate as wholly wrong, and their changes between electrodes 0.47 eV (94%), with 71% of signs right. In GaN the Fermi level always came out too near the valence band, by up to 1.2 eV. In our own tests, HSE06 in the whole stack differed from its edges alone by a mean of 0.15 eV, and by up to 0.7 (25%). An electrode twice as thick moved two stacks' barriers by up to 0.07 eV (3%), and Quantum ESPRESSO matched VASP's PBEsol barriers to a mean of 0.01 eV (under 1%). The barriers' changes on switching also miss our mark. Eight are a mean of 0.7 eV (130%) from measured ones, which is worse than guessing no change. SrRuO₃'s screening length on BaTiO₃ is 2.1 and 3.4 times two measured ones. An electrode twice as thick moved two stacks' changes by 0.05 eV (14 and 10%). The four built-in voltages that we checked against measurements were a mean of 1.3 V (about 190%) off, and two had the wrong sign. These energies have no measured values to be checked against. Faces of nearly the same energy can have very different barriers, and the search can miss a lower one. Between HfO₂, Hf₀.₅Zr₀.₅O₂ and ZrO₂ on one electrode, beyond the usual shift between those films, 30% of the barriers differed by over 0.25 eV (14% of their mean), and the worst by 2.5 eV, which can reverse the change on switching. So such a difference may come from the face that was found, and not from the film or electrode.", "numerical_checks": {"polarised_upwards": "The relaxation took 12 DFT points, and left a largest force of 0.025 eV/Å. With the faces' tails fitted, r²SCAN+rVV10's voltage across the film, as the top's barrier less the bottom's, is 0.40 V, where a plain line gives 0.24. A single point with spin ended with no moment over 0.05 µB. A finer k-mesh moves PBEsol's barriers by up to 0.023 eV (0.6% of its gap), and the voltage across the film from 0.389 to 0.375 V (by 4%).", "polarised_downwards": "The relaxation took 6 DFT points, and left a largest force of 0.024 eV/Å. With the faces' tails fitted, r²SCAN+rVV10's voltage across the film, as the top's barrier less the bottom's, is -0.31 V, where a plain line gives -0.11. A single point with spin ended with no moment over 0.05 µB. A finer k-mesh moves PBEsol's barriers by up to 0.014 eV (0.4% of its gap), and the voltage across the film from -0.293 to -0.307 V (by 5%)."}, "the_film's_bulk": {"lattice": "stress-free", "atoms_in_its_cell": 12, "that_cell's_r²SCAN+rVV10_edges_A": [5.245, 5.035, 5.057], "angles_deg": [90.0, 90.0, 90.0], "gaps_eV": {"r²SCAN+rVV10": 4.59, "PBEsol": 4.03, "LDA": 3.97, "RPBE": 4.14, "TASK": 5.33, "HSE06": 5.75}, "the_polar_phase's_r²SCAN+rVV10_polarisation_across_the_film_uC_per_cm2": 54.7, "its_PBEsol_optical_permittivity": 5.22}, "the_electrodes": {"crystal": "bcc W", "face": "W(110)", "r²SCAN+rVV10_bulk_a_b_c_A": [3.153, 3.153, 3.153], "principal_strains_to_fit_the_film_percent": [2.1, 0.3], "atomic_planes": 5, "atoms_in_its_first_plane": {"W": 11}}, "on_switching": {"about": "Each polarity has its own lowest interfaces, so these include any change in their bonding or registry, which a real electrode may not follow. The effective screening length is ε₀ times the barrier's change over the displacement field's, and is negative where that bonding outweighs the imperfect screening.", "the_bottom_electrode": {"electron_barrier_with_the_polarisation_pointing_away_less_towards_it_eV": {"r²SCAN+rVV10": -0.5, "PBEsol": -0.46, "LDA": -0.45, "RPBE": -0.47, "TASK": -0.54, "the_methods_agree_in_sign": "yes", "PBEsol_on_a_finer_k-mesh": -0.45}, "r²SCAN+rVV10_effective_screening_length_A": -0.038}, "the_top_electrode": {"electron_barrier_with_the_polarisation_pointing_away_less_towards_it_eV": {"r²SCAN+rVV10": -0.22, "PBEsol": -0.22, "LDA": -0.21, "RPBE": -0.23, "TASK": -0.21, "the_methods_agree_in_sign": "yes", "PBEsol_on_a_finer_k-mesh": -0.23}, "r²SCAN+rVV10_effective_screening_length_A": -0.016}, "built-in_voltage_as_the_top's_electron_barrier_less_the_bottom's_interpolated_to_no_displacement_field_V": {"r²SCAN+rVV10": 0.04, "PBEsol": 0.04, "LDA": 0.05, "RPBE": 0.04, "TASK": 0.06, "the_methods_agree_in_sign": "too close to tell"}, "mean_of_the_two_electron_barriers_upwards_less_downwards_eV": {"r²SCAN+rVV10": -0.14, "PBEsol": -0.12, "LDA": -0.12, "RPBE": -0.12, "TASK": -0.16, "the_methods_agree_in_sign": "yes"}, "energy_polarised_upwards_less_downwards_J_per_m2": {"r²SCAN+rVV10": -0.01, "PBEsol": -0.01, "LDA": -0.03, "RPBE": 0.04, "the_methods_agree_in_sign": "no", "PBEsol_on_a_finer_k-mesh": 0.0}, "r²SCAN+rVV10_voltage_on_the_top_electrode_that_would_make_both_equally_stable_to_first_order_V": 0.01}, "what_the_change_does": {"about": "These are against the same capacitor with no change. The changed face was searched afresh, so they include any change in its reconstruction or registry, which can outweigh a small change's own effect. The N comes from N₂ at 0 K, with no zero-point energy or correction of the molecule's binding.", "without_the_change": "It stays polar, with 107% of the bulk's polarisation across its middle.", "polarised_upwards": {"outcome": "It stays polar, with 106% of the bulk's polarisation across its middle.", "shift_of_the_top's_electron_barrier_eV": {"r²SCAN+rVV10": -0.08, "PBEsol": -0.05, "LDA": -0.05, "RPBE": -0.06, "TASK": -0.08, "the_methods_agree_in_sign": "yes"}, "energy_of_the_change_eV_for_each_atom_added": {"r²SCAN+rVV10": -2.25, "PBEsol": -2.13, "LDA": -2.5, "RPBE": -1.43, "the_methods_agree_in_sign": "yes", "PBEsol_on_a_finer_k-mesh": -2.13}}, "polarised_downwards": {"outcome": "It stays polar, with 104% of the bulk's polarisation across its middle.", "shift_of_the_top's_electron_barrier_eV": {"r²SCAN+rVV10": 0.18, "PBEsol": 0.17, "LDA": 0.17, "RPBE": 0.17, "TASK": 0.22, "the_methods_agree_in_sign": "yes"}, "energy_of_the_change_eV_for_each_atom_added": {"r²SCAN+rVV10": -2.23, "PBEsol": -2.1, "LDA": -2.45, "RPBE": -1.5, "the_methods_agree_in_sign": "yes", "PBEsol_on_a_finer_k-mesh": -2.14}}}, "polarised_upwards": {"outcome": "It stays polar, with 106% of the bulk's polarisation across its middle.", "between_the_outermost_cation_planes_A": 17.6, "barriers_at_the_bottom_and_top_eV": {"HSE06's edges on r²SCAN+rVV10's line-up": {"for_electrons": [1.98, 2.38], "for_holes": [3.8, 3.39]}, "r²SCAN+rVV10": {"for_electrons": [1.56, 1.96], "for_holes": [3.06, 2.66]}, "PBEsol": {"for_electrons": [1.3, 1.69], "for_holes": [2.75, 2.36]}, "LDA": {"for_electrons": [1.25, 1.63], "for_holes": [2.75, 2.36]}, "RPBE": {"for_electrons": [1.36, 1.76], "for_holes": [2.8, 2.4]}, "TASK": {"for_electrons": [1.87, 2.31], "for_holes": [3.47, 3.03]}, "PBEsol_on_a_finer_k-mesh": {"for_electrons": [1.33, 1.7], "for_holes": [2.72, 2.35]}}, "upward_field_in_the_film_MV_per_cm": {"r²SCAN+rVV10": 2.3, "PBEsol": 2.2, "LDA": 2.2, "RPBE": 2.2, "TASK": 2.5}, "r²SCAN+rVV10_in_the_middle": {"upward_polarisation_of_its_structure_at_no_field_uC_per_cm2": 58.0, "upward_displacement_field_uC_per_cm2": 59.1, "strain_across_the_film_percent": -0.2}, "r²SCAN+rVV10_cation_planes_from_the_bottom": {"height_A": [0.0, 2.5, 5.03, 7.56, 10.08, 12.6, 15.12, 17.6], "cations'_offset_above_their_layer's_anions_A": [null, 0.29, 0.3, 0.31, 0.31, 0.31, 0.32, null], "that_offset_in_the_bulk_A": [0.29, 0.29, 0.29, 0.29, 0.29, 0.29, 0.29, 0.29], "states_at_the_Fermi_level_per_eV_and_cation": [0.1, 0.0057, 0.00029, 2.3e-05, 2.9e-05, 0.00038, 0.0052, 0.099], "cations'_mean_Bader_charge_e": [2.45, 2.67, 2.67, 2.67, 2.67, 2.67, 2.67, 2.44]}, "r²SCAN+rVV10_interfaces": {"bottom": {"outermost_cations_to_the_electrode's_first_plane_A": 2.8, "that_plane's_buckling_A": 0.23, "outermost_non-metals'_heights_beyond_those_cations_A": {"O": [1.14, 1.21, 1.22, 1.38, 1.38, 1.49]}, "contacts_from_the_film_to_the_electrode": [{"pair": "O–W", "per_nm2": 18.9, "shortest_and_mean_A": [2.06, 2.18]}, {"pair": "Zr–W", "per_nm2": 13.9, "shortest_and_mean_A": [2.94, 3.42]}, {"pair": "Hf–W", "per_nm2": 15.1, "shortest_and_mean_A": [2.95, 3.52]}], "Bader_charge_of_the_electrode's_nearer_half_e_per_nm2": 3.27, "outermost_non-metals'_mean_Bader_charges_e": {"O": -1.25}, "search": "PET-MAD relaxed 192 structures, and DFT tried 4. In J/m² over the chosen one they had 0.00, 0.04, 0.20, 0.16 in r²SCAN+rVV10, roughly, and 0.00, 0.04, 0.13, 0.14 on PET-MAD."}, "top": {"outermost_cations_to_the_electrode's_first_plane_A": 2.66, "that_plane's_buckling_A": 0.58, "outermost_non-metals'_heights_beyond_those_cations_A": {"N": [1.41, 1.43, 1.47], "O": [0.24, 0.28, 0.41, 0.58, 0.64, 1.03]}, "contacts_from_the_film_to_the_electrode": [{"pair": "N–W", "per_nm2": 11.4, "shortest_and_mean_A": [2.0, 2.11]}, {"pair": "O–W", "per_nm2": 8.8, "shortest_and_mean_A": [2.06, 2.15]}, {"pair": "Hf–W", "per_nm2": 15.1, "shortest_and_mean_A": [2.87, 3.39]}, {"pair": "Zr–W", "per_nm2": 16.4, "shortest_and_mean_A": [2.89, 3.36]}], "Bader_charge_of_the_electrode's_nearer_half_e_per_nm2": 4.36, "outermost_non-metals'_mean_Bader_charges_e": {"N": -1.48, "O": -1.26}, "search": "PET-MAD relaxed 192 structures, and DFT tried 4. In J/m² over the chosen one they had 0.03, 0.00, 0.09, 0.04 in r²SCAN+rVV10, roughly, and -0.02, 0.00, 0.00, 0.05 on PET-MAD."}}, "r²SCAN+rVV10_structure": {"formula": "O96Hf24Zr24N3W55", "cell_A": [[5.245, 0.0, 0.0], [0.005, 15.105, 0.0], [1.12, -7.2, 31.878]], "only_these_atoms_are_printed": "those from 0.7 Å inside the outermost cations' planes to 3.7 Å outside", "atoms_x_y_z_A": "W 3.42 3.06 -2.92; W 2.12 11.35 -2.91; W 0.66 4.57 -2.90; W 3.90 0.49 -2.86; W 4.95 10.05 -2.84; W 1.54 14.24 -2.76; W 0.99 1.78 -2.75; W 2.46 8.52 -2.74; W 2.98 5.82 -2.72; W 4.42 12.69 -2.70; W 0.03 7.15 -2.70; O 1.37 9.99 -1.49; O 4.21 8.72 -1.38; O 3.37 14.21 -1.38; O 0.69 3.35 -1.22; O 3.30 4.24 -1.21; O 0.59 13.38 -1.14; Zr 2.43 12.66 -0.05; Hf 5.05 4.91 -0.04; Zr 2.41 2.61 -0.03; Hf 5.07 15.05 -0.01; Zr 2.54 7.54 0.03; Hf 5.11 10.02 0.10; O 0.77 6.62 0.62; O 3.39 11.00 0.66; O 3.39 0.94 0.68; Hf 0.07 12.60 17.53; Hf 0.31 7.58 17.54; Zr 2.85 5.00 17.54; Hf 0.19 2.74 17.60; Zr 2.76 9.98 17.68; Zr 2.61 15.01 17.70; O 4.92 5.66 17.84; O 2.28 6.86 17.88; O 1.95 11.85 18.01; O 4.62 10.80 18.18; O 3.98 1.34 18.24; O 1.36 1.41 18.63; N 1.47 4.10 19.01; N 0.68 13.91 19.03; N 1.32 8.75 19.07; W 0.05 5.45 19.94; W 2.60 7.13 20.02; W 1.85 12.43 20.07; W 4.52 11.03 20.23; W 4.22 13.78 20.28; W 3.74 1.47 20.29; W 4.97 8.28 20.35; W 3.10 4.21 20.35; W 1.33 0.13 20.39; W 0.83 2.72 20.40; W 2.22 9.79 20.52"}}, "polarised_downwards": {"outcome": "It stays polar, with 104% of the bulk's polarisation across its middle.", "between_the_outermost_cation_planes_A": 17.61, "barriers_at_the_bottom_and_top_eV": {"HSE06's edges on r²SCAN+rVV10's line-up": {"for_electrons": [2.47, 2.17], "for_holes": [3.31, 3.62]}, "r²SCAN+rVV10": {"for_electrons": [2.05, 1.74], "for_holes": [2.57, 2.88]}, "PBEsol": {"for_electrons": [1.76, 1.47], "for_holes": [2.29, 2.59]}, "LDA": {"for_electrons": [1.7, 1.42], "for_holes": [2.3, 2.58]}, "RPBE": {"for_electrons": [1.84, 1.53], "for_holes": [2.33, 2.64]}, "TASK": {"for_electrons": [2.41, 2.1], "for_holes": [2.94, 3.25]}, "PBEsol_on_a_finer_k-mesh": {"for_electrons": [1.78, 1.47], "for_holes": [2.28, 2.59]}}, "upward_field_in_the_film_MV_per_cm": {"r²SCAN+rVV10": -1.8, "PBEsol": -1.7, "LDA": -1.6, "RPBE": -1.7, "TASK": -1.8}, "r²SCAN+rVV10_in_the_middle": {"upward_polarisation_of_its_structure_at_no_field_uC_per_cm2": -57.1, "upward_displacement_field_uC_per_cm2": -58.0, "strain_across_the_film_percent": -0.2}, "r²SCAN+rVV10_cation_planes_from_the_bottom": {"height_A": [0.0, 2.49, 5.0, 7.52, 10.05, 12.57, 15.11, 17.61], "cations'_offset_above_their_layer's_anions_A": [null, -0.31, -0.31, -0.31, -0.3, -0.3, -0.28, null], "that_offset_in_the_bulk_A": [-0.29, -0.29, -0.29, -0.29, -0.29, -0.29, -0.29, -0.29], "states_at_the_Fermi_level_per_eV_and_cation": [0.2, 0.0079, 0.00055, 4.5e-05, 1.9e-05, 0.00018, 0.0042, 0.065], "cations'_mean_Bader_charge_e": [2.29, 2.66, 2.67, 2.67, 2.67, 2.67, 2.67, 2.56]}, "r²SCAN+rVV10_interfaces": {"bottom": {"outermost_cations_to_the_electrode's_first_plane_A": 2.56, "that_plane's_buckling_A": 0.34, "outermost_non-metals'_heights_beyond_those_cations_A": {"O": [0.31, 0.35, 0.43, 0.46, 0.52, 0.91]}, "contacts_from_the_film_to_the_electrode": [{"pair": "O–W", "per_nm2": 8.8, "shortest_and_mean_A": [2.02, 2.09]}, {"pair": "Zr–W", "per_nm2": 15.1, "shortest_and_mean_A": [2.82, 3.26]}, {"pair": "Hf–W", "per_nm2": 15.1, "shortest_and_mean_A": [2.84, 3.3]}], "Bader_charge_of_the_electrode's_nearer_half_e_per_nm2": -0.04, "outermost_non-metals'_mean_Bader_charges_e": {"O": -1.26}, "search": "PET-MAD relaxed 192 structures, and DFT tried 4. In J/m² over the chosen one they had 0.00, 0.08, 0.11, 0.12 in r²SCAN+rVV10, roughly, and 0.00, 0.07, 0.09, 0.11 on PET-MAD."}, "top": {"outermost_cations_to_the_electrode's_first_plane_A": 2.96, "that_plane's_buckling_A": 0.21, "outermost_non-metals'_heights_beyond_those_cations_A": {"N": [1.6, 1.77, 1.8], "O": [1.25, 1.26, 1.33, 1.4, 1.59, 1.62]}, "contacts_from_the_film_to_the_electrode": [{"pair": "N–W", "per_nm2": 11.4, "shortest_and_mean_A": [2.0, 2.09]}, {"pair": "O–W", "per_nm2": 17.7, "shortest_and_mean_A": [2.05, 2.16]}, {"pair": "Hf–W", "per_nm2": 12.6, "shortest_and_mean_A": [3.05, 3.54]}, {"pair": "Zr–W", "per_nm2": 12.6, "shortest_and_mean_A": [3.13, 3.52]}], "Bader_charge_of_the_electrode's_nearer_half_e_per_nm2": 7.55, "outermost_non-metals'_mean_Bader_charges_e": {"N": -1.43, "O": -1.23}, "search": "PET-MAD relaxed 192 structures, and DFT tried 4. In J/m² over the chosen one they had 0.00, 0.10, 0.17, 0.23 in r²SCAN+rVV10, roughly, and 0.00, 0.13, 0.17, 0.22 on PET-MAD."}}, "r²SCAN+rVV10_structure": {"formula": "O96Hf24Zr24N3W55", "cell_A": [[5.245, 0.0, 0.0], [0.005, 15.105, 0.0], [1.653, 4.825, 31.951]], "only_these_atoms_are_printed": "those from 0.7 Å inside the outermost cations' planes to 3.7 Å outside", "atoms_x_y_z_A": "W 4.99 6.96 -2.74; W 2.66 5.61 -2.73; W 1.60 11.10 -2.61; W 3.71 0.13 -2.59; W 0.80 1.49 -2.59; W 1.18 13.82 -2.58; W 3.92 12.45 -2.57; W 2.06 8.31 -2.48; W 4.52 9.74 -2.43; W 3.12 2.82 -2.41; W 0.36 4.33 -2.40; O 3.76 13.85 -0.91; O 1.11 13.95 -0.52; O 1.91 8.30 -0.46; O 4.49 9.45 -0.43; O 0.50 4.30 -0.35; O 3.13 3.05 -0.31; Zr 2.42 0.28 -0.08; Zr 2.55 10.18 0.00; Hf 5.08 2.42 0.00; Hf 5.13 12.49 0.01; Zr 2.50 4.97 0.02; Hf 5.23 7.61 0.05; O 1.83 14.20 16.98; Zr 2.78 7.61 17.37; Hf 0.16 4.97 17.57; Hf 0.17 10.27 17.61; Zr 2.80 12.53 17.68; Hf 0.15 0.12 17.69; Zr 2.75 2.48 17.76; O 1.87 10.94 18.86; O 4.41 1.65 18.88; O 4.45 11.73 18.94; O 3.86 4.51 19.02; O 1.18 3.61 19.21; N 1.68 0.86 19.21; O 0.60 6.29 19.23; N 2.98 7.75 19.38; N 0.16 9.15 19.41; W 3.36 0.77 20.48; W 1.92 9.23 20.48; W 3.97 13.21 20.50; W 0.49 2.14 20.52; W 4.70 7.69 20.58; W 5.14 4.89 20.60; W 1.04 14.53 20.61; W 1.59 11.97 20.61; W 4.37 10.47 20.63; W 2.76 3.71 20.66; W 2.25 6.39 20.69"}}, "run_times": ["r²SCAN+rVV10 relaxation of the film's bulk crystal in VASP (12 atoms): 974 s on 32 vCPUs (AMD EPYC).", "r²SCAN+rVV10, PBEsol, LDA, RPBE, TASK band edges of the film's bulk crystal in VASP (12 atoms): 110 s on 32 vCPUs (AMD EPYC).", "HSE06 band edges of the film's bulk crystal in VASP (12 atoms): 2,856 s on 32 vCPUs (AMD EPYC).", "r²SCAN+rVV10 Berry phases and PBEsol optical permittivity of the film's bulk crystal in VASP (12 atoms): 1,084 s on 32 vCPUs (AMD EPYC).", "r²SCAN+rVV10 relaxation of an electrode's bulk crystal in VASP (2 atoms): 181 s on 16 vCPUs (AMD EPYC).", "r²SCAN+rVV10 relaxation and single points of a molecule in VASP (2 atoms): 178 s on 16 vCPUs (AMD EPYC).", "search for an interface's structure with the learned potential PET-MAD, 4 runs (127 to 130 atoms): 578 to 939 s each on 32 vCPUs (AMD EPYC, Intel Xeon).", "first relaxation of a capacitor with the learned potential PET-MAD, 18 runs (163 to 202 atoms): 20 to 67 s each on 8 vCPUs (AMD EPYC, Intel Xeon).", "r²SCAN+rVV10 relaxation of a capacitor in VASP, with steps from PET-MAD, 19 runs (163 to 202 atoms): 1,349 to 3,893 s each on 32 vCPUs (AMD EPYC, Intel Xeon).", "r²SCAN+rVV10 single point of a capacitor in VASP, with Bader charges by critic2, 3 runs (199 to 202 atoms): 1,648 to 2,313 s each on 32 vCPUs (AMD EPYC, Intel Xeon).", "PBEsol, LDA, RPBE single points of a capacitor in VASP, 3 runs (199 to 202 atoms): 1,508 to 2,041 s each on 32 vCPUs (AMD EPYC).", "PBEsol single point of a capacitor in VASP, 3 runs (199 to 202 atoms): 1,817 to 2,415 s each on 32 vCPUs (AMD EPYC, Intel Xeon).", "r²SCAN+rVV10 single point of a capacitor with spin in VASP, 3 runs (199 to 202 atoms): 2,469 to 3,121 s each on 32 vCPUs (AMD EPYC).", "TASK single point of a capacitor in VASP, 3 runs (199 to 202 atoms): 1,271 to 2,504 s each on 32 vCPUs (AMD EPYC).", "r²SCAN+rVV10 band edges and Berry phase of a crystal that repeats the film's middle in VASP, 3 runs (12 atoms): 81 to 89 s each on 32 vCPUs (AMD EPYC).", "tighter r²SCAN+rVV10 single point of a capacitor with spin in VASP (199 atoms): 4,264 s on 32 vCPUs (AMD EPYC)."]}